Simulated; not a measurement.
{"material": "amorphous SiO₂/largely crystalline HfO₂ with an oxide layer of 75% Tl and 25% Ti", "family": "dipole layers between amorphous silica and largely crystalline hafnia", "design": {"dopant": "Tl", "codopant": "Ti", "share": 25}, "added_cations_1e14_per_cm2": {"Ti": 1.81, "Tl": 5.44}, "method": "Learned potentials made this structure. NEP89 quenched the two films, and PET-MAD relaxed them, and then, with every mass set to 25 u, melted the middle of the stack at 5000 K, held it at 3200 K for 4.5 ps, cooled it to 1400 K in 9 ps and then to 100 K, and relaxed it. r²SCAN at 500 eV (PAW, Γ point, dipole correction) then relaxed it for up to 12 steps, towards 0.12 eV/Å. Atoms tagged 0 stayed where the potentials put them, and those tagged 2 moved as one body. The undoped stacks' and crystalline oxides' values were calculated beforehand in the DFT code, with the same PAW files. A threshold shift is the vacuum step of a blank, which is the same stack with a layer of HfO₂, less this stack's.", "check_against_measurements": "This method missed its check: for six elements, differences between mean shifts were 0.32 V off, where 0.25 was allowed and predicting no change gives 0.44. That supports a large change's direction, and not its size. The other quantities are unchecked. Measured with Ti alone, in other stacks: about +0.25 V for 1 nm of its oxide (Maeng et al., Applied Physics Letters 96, 082905, 2010). No measured shift was compared for Tl.", "limits": "There is no silicon channel, gate metal or fixed charge, and the layer was put at the interface by hand. The potentials have no explicit long-range electrostatics. PET-MAD's energies favour large dipoles more than r²SCAN's do, so it probably exaggerates differences between layers. The slab's free faces can set its gap. The melt's height is fixed by an assumed volume for each oxide, which the added thickness mostly repeats.", "note": "This is one small glass. Its step scatters from glass to glass by 0.6 to 1.2 V, depending on the layer, so only the mean of many is a prediction. A state's shares are as the DFT code divides it among the atoms, and another division would give other shares.", "zero_of_the_shifts": "The blank only adds HfO₂ to HfO₂, which should shift nothing, yet its vacuum step lies 0.26 ± 0.05 V from that of the stack with no layer, for an unknown cause. So the zero of these shifts is unsure by about that much, and those from the blank were mostly more negative than the measured ones.", "threshold_shift_of_all_cells_V": {"mean": -0.962, "standard_error": 0.072, "cells": 125, "mean_from_the_stack_with_no_layer": -0.69}, "r2SCAN": {"vacuum_step_hafnia_less_silica_eV": -0.217, "slab_gap_eV": 3.005, "highest_filled_state_shares": {"O": 0.62, "Si": 0.0, "Hf": 0.04, "Ti": 0.0, "Tl": 0.33}, "lowest_empty_state_shares": {"O": 0.3, "Si": 0.02, "Hf": 0.01, "Ti": 0.17, "Tl": 0.49}, "threshold_shift_V": -1.71, "largest_force_left_eV_per_angstrom": 0.095, "dopants": {"Ti": {"effective_coordination_number": 3.88, "oxygen_bond_angstrom": 1.822, "share_of_its_oxygens_on_Si": 0.14, "share_of_its_oxygens_on_Hf": 0.86}, "Tl": {"effective_coordination_number": 3.02, "oxygen_bond_angstrom": 2.596, "share_of_its_oxygens_on_Si": 0.19, "share_of_its_oxygens_on_Hf": 0.88}}, "Si_O_Si_bridges": 46, "oxygens_on_one_Si": 4, "O_O_bonds": 0}, "structure_from_the_learned_potentials": {"cell_angstrom": [10.5, 10.5, 29.0], "elements": "O O O O Si O O Si Si Si O O Si O O O O Si Si O O O O O Si Si O Si O O O O O Si Si Si O Si Si Si Si O O O O O O Si O O O O O O O O O O Si Si Si O O Si O O Si O O O Si O O O O O Hf O O Hf O O O O Hf O O O O O O O Hf O Hf O Hf O O Hf O O Hf Hf Hf Hf O Hf Hf O O Hf O O Hf O O O O O O Hf Hf O Hf O O O O O Hf Hf Hf O O Hf O Hf O O Hf O O O Ti O Tl Tl Tl Tl O O O O Tl O O Tl Ti", "tags": "101101000001100010010001011001010111111110001101100101011110111010010001211112222122122111112211122211121112211212122121211121121212222212211222111111111111111", "positions_angstrom": [[2.486, 6.668, 10.164], [8.428, 9.501, 7.335], [1.176, 2.582, 9.592], [0.496, 6.556, 12.759], [6.46, 1.243, 5.859], [7.079, 6.536, 11.468], [7.334, 5.438, 5.576], [0.918, 10.482, 6.373], [5.293, 10.36, 8.104], [8.407, 6.592, 6.034], [3.147, 2.494, 5.942], [8.939, 4.948, 12.398], [6.46, 7.899, 10.827], [2.041, 4.934, 5.912], [6.105, 4.55, 7.826], [6.341, 0.931, 7.451], [5.136, 10.394, 9.697], [0.314, 2.493, 8.186], [7.405, 8.448, 8.031], [1.891, 10.066, 9.975], [0.814, 1.424, 7.096], [8.409, 8.034, 5.204], [5.873, 8.886, 7.642], [4.616, 5.064, 10.129], [0.693, 5.272, 6.78], [5.223, 10.422, 11.309], [5.634, 1.447, 11.77], [3.574, 0.929, 5.987], [9.287, 2.164, 8.579], [5.288, 2.686, 9.492], [3.861, 0.274, 7.463], [3.751, 10.154, 11.93], [2.281, 0.068, 5.475], [0.603, 9.482, 9.168], [0.93, 8.007, 13.498], [10.455, 5.28, 11.924], [3.837, 6.161, 12.382], [1.012, 6.593, 9.541], [9.056, 1.25, 9.887], [7.354, 5.013, 11.993], [2.175, 10.274, 11.559], [7.872, 6.982, 7.526], [10.147, 10.115, 5.425], [5.003, 0.852, 5.189], [6.242, 9.228, 11.793], [0.264, 8.006, 9.677], [0.218, 3.897, 7.445], [6.397, 2.338, 10.618], [1.719, 1.329, 11.908], [9.927, 5.966, 6.009], [1.153, 6.205, 8.008], [4.942, 7.581, 10.352], [7.592, 0.254, 5.199], [10.342, 0.308, 16.41], [3.555, 4.084, 7.953], [7.484, 1.232, 10.133], [2.034, 7.672, 14.602], [7.111, 3.745, 10.986], [0.78, 2.456, 11.183], [6.264, 4.364, 6.194], [3.935, 6.38, 10.812], [9.808, 10.354, 9.617], [0.043, 5.558, 10.333], [4.898, 4.13, 8.866], [9.74, 1.937, 11.209], [6.743, 2.852, 5.744], [3.355, 4.049, 6.327], [0.842, 3.858, 12.057], [0.94, 9.397, 7.577], [4.732, 4.597, 5.639], [8.635, 9.6, 5.726], [7.448, 8.392, 9.647], [4.542, 9.535, 21.996], [6.766, 6.39, 15.453], [8.91, 9.436, 18.191], [2.871, 4.238, 20.014], [7.254, 2.442, 19.657], [7.311, 0.788, 23.755], [2.013, 9.533, 21.789], [0.771, 2.535, 23.378], [7.31, 7.791, 23.767], [0.156, 5.816, 19.217], [7.31, 4.284, 23.762], [4.867, 4.289, 23.804], [6.578, 4.243, 15.133], [4.867, 7.783, 23.806], [4.546, 2.537, 21.99], [8.018, 6.323, 18.046], [8.011, 1.805, 17.75], [7.967, 4.282, 20.116], [3.08, 2.396, 18.028], [4.955, 1.16, 16.371], [6.016, 2.536, 23.384], [9.789, 9.534, 21.998], [4.18, 4.18, 17.951], [5.331, 5.393, 18.995], [6.884, 0.867, 16.299], [4.869, 0.788, 23.806], [7.262, 6.044, 21.806], [6.014, 9.535, 23.387], [2.782, 5.682, 17.749], [8.556, 7.775, 20.205], [9.821, 0.907, 18.338], [0.765, 6.036, 23.38], [1.852, 2.381, 19.619], [2.298, 9.494, 19.608], [3.306, 0.847, 20.152], [3.428, 7.785, 22.275], [6.01, 6.036, 23.387], [0.865, 0.428, 19.54], [1.122, 8.14, 18.736], [8.675, 7.787, 22.289], [4.855, 4.281, 16.073], [7.26, 9.537, 21.802], [6.93, 6.143, 19.756], [4.545, 6.037, 21.987], [10.123, 4.289, 23.809], [6.035, 0.738, 20.01], [2.064, 7.789, 23.753], [5.618, 2.796, 18.567], [9.791, 6.039, 21.994], [2.039, 6.132, 19.556], [7.225, 9.577, 19.583], [6.244, 10.075, 17.843], [3.431, 4.287, 22.272], [8.609, 0.856, 20.11], [10.14, 8.767, 14.149], [2.017, 2.538, 21.789], [0.225, 2.68, 18.567], [2.064, 4.282, 23.746], [4.663, 0.893, 18.45], [3.432, 0.786, 22.273], [8.678, 4.288, 22.287], [10.124, 0.787, 23.807], [9.793, 2.539, 21.995], [0.769, 9.533, 23.379], [3.197, 7.734, 20.189], [8.681, 0.787, 22.284], [2.064, 0.783, 23.743], [9.725, 7.499, 16.458], [9.753, 7.493, 18.618], [2.014, 6.042, 21.794], [10.122, 7.784, 23.811], [7.266, 2.541, 21.8], [9.493, 9.315, 15.785], [8.528, 4.547, 15.807], [2.718, 0.42, 15.646], [4.465, 7.886, 14.036], [9.772, 2.565, 14.809], [1.419, 5.569, 15.75], [3.354, 9.884, 17.979], [6.069, 7.974, 19.618], [1.449, 9.098, 12.376], [6.38, 4.692, 13.226], [4.823, 7.785, 17.405], [7.851, 9.843, 15.398], [7.177, 2.354, 14.969], [3.65, 3.922, 13.212], [8.296, 6.253, 16.258]]}, "structure_after_r2SCAN": {"cell_angstrom": [10.5, 10.5, 29.0], "elements": "O O O O Si O O Si Si Si O O Si O O O O Si Si O O O O O Si Si O Si O O O O O Si Si Si O Si Si Si Si O O O O O O Si O O O O O O O O O O Si Si Si O O Si O O Si O O O Si O O O O O Hf O O Hf O O O O Hf O O O O O O O Hf O Hf O Hf O O Hf O O Hf Hf Hf Hf O Hf Hf O O Hf O O Hf O O O O O O Hf Hf O Hf O O O O O Hf Hf Hf O O Hf O Hf O O Hf O O O Ti O Tl Tl Tl Tl O O O O Tl O O Tl Ti", "tags": "101101000001100010010001011001010111111110001101100101011110111010010001211112222122122111112211122211121112211212122121211121121212222212211222111111111111111", "positions_angstrom": [[2.522, 6.714, 10.153], [8.428, 9.501, 7.335], [1.179, 2.554, 9.592], [0.606, 6.475, 12.809], [6.46, 1.243, 5.859], [7.078, 6.502, 11.518], [7.334, 5.438, 5.576], [0.918, 10.482, 6.373], [5.293, 10.36, 8.104], [8.407, 6.592, 6.034], [3.147, 2.494, 5.942], [8.998, 4.934, 12.38], [6.495, 7.87, 10.839], [2.041, 4.934, 5.912], [6.105, 4.55, 7.826], [6.341, 0.931, 7.451], [5.144, 10.388, 9.695], [0.314, 2.493, 8.186], [7.405, 8.448, 8.031], [1.901, 9.996, 10.001], [0.814, 1.424, 7.096], [8.409, 8.034, 5.204], [5.873, 8.886, 7.642], [4.597, 5.053, 10.125], [0.693, 5.272, 6.78], [5.236, 10.401, 11.308], [5.65, 1.429, 11.764], [3.574, 0.929, 5.987], [9.287, 2.164, 8.579], [5.298, 2.688, 9.492], [3.861, 0.274, 7.463], [3.771, 10.116, 11.929], [2.281, 0.068, 5.475], [0.608, 9.461, 9.175], [1.075, 7.905, 13.572], [10.531, 5.239, 11.946], [3.91, 6.186, 12.372], [1.042, 6.59, 9.549], [9.063, 1.242, 9.884], [7.404, 4.975, 12.03], [2.186, 10.207, 11.588], [7.872, 6.982, 7.526], [10.147, 10.115, 5.425], [5.003, 0.852, 5.189], [6.267, 9.211, 11.785], [0.249, 7.982, 9.664], [0.218, 3.897, 7.445], [6.41, 2.33, 10.616], [1.712, 1.262, 11.906], [9.927, 5.966, 6.009], [1.153, 6.205, 8.008], [4.994, 7.562, 10.31], [7.592, 0.254, 5.199], [10.534, 0.078, 16.548], [3.555, 4.084, 7.953], [7.49, 1.221, 10.119], [2.258, 7.556, 14.586], [7.121, 3.738, 10.989], [0.795, 2.406, 11.189], [6.264, 4.364, 6.194], [3.967, 6.396, 10.803], [9.821, 10.35, 9.604], [0.125, 5.532, 10.358], [4.898, 4.13, 8.866], [9.744, 1.922, 11.207], [6.743, 2.852, 5.744], [3.355, 4.049, 6.327], [0.89, 3.803, 12.062], [0.94, 9.397, 7.577], [4.732, 4.597, 5.639], [8.635, 9.6, 5.726], [7.474, 8.364, 9.646], [4.766, 9.193, 22.144], [6.986, 6.106, 15.611], [9.169, 9.108, 18.271], [3.117, 3.905, 20.154], [7.469, 2.108, 19.819], [7.535, 0.447, 23.903], [2.237, 9.191, 21.938], [0.995, 2.194, 23.526], [7.535, 7.449, 23.915], [0.395, 5.496, 19.386], [7.534, 3.942, 23.91], [5.092, 3.947, 23.952], [6.798, 4.004, 15.19], [5.091, 7.441, 23.955], [4.77, 2.196, 22.139], [8.286, 5.962, 18.183], [8.239, 1.52, 17.911], [8.188, 3.943, 20.261], [3.306, 2.062, 18.166], [5.186, 0.849, 16.522], [6.24, 2.194, 23.532], [10.013, 9.193, 22.146], [4.42, 3.845, 18.074], [5.594, 5.062, 19.09], [7.112, 0.617, 16.446], [5.093, 0.446, 23.955], [7.486, 5.702, 21.954], [6.238, 9.193, 23.536], [3.012, 5.337, 17.885], [8.805, 7.458, 20.334], [10.056, 0.625, 18.497], [0.99, 5.694, 23.528], [2.095, 2.047, 19.771], [2.53, 9.154, 19.758], [3.544, 0.507, 20.302], [3.652, 7.444, 22.423], [6.234, 5.695, 23.536], [1.108, 0.097, 19.654], [1.361, 7.814, 18.866], [8.899, 7.445, 22.437], [5.126, 3.954, 16.197], [7.484, 9.195, 21.95], [7.177, 5.796, 19.893], [4.769, 5.696, 22.136], [10.347, 3.948, 23.957], [6.27, 0.386, 20.173], [2.288, 7.447, 23.902], [5.824, 2.462, 18.753], [10.015, 5.697, 22.142], [2.282, 5.796, 19.706], [7.473, 9.241, 19.715], [6.502, 9.786, 17.985], [3.655, 3.945, 22.42], [8.846, 0.516, 20.247], [10.321, 8.584, 14.344], [2.242, 2.196, 21.938], [0.455, 2.38, 18.755], [2.288, 3.941, 23.895], [4.9, 0.555, 18.618], [3.657, 0.444, 22.421], [8.903, 3.946, 22.435], [10.348, 0.445, 23.955], [10.017, 2.198, 22.143], [0.993, 9.191, 23.527], [3.433, 7.398, 20.333], [8.905, 0.445, 22.432], [2.288, 0.442, 23.891], [9.987, 7.174, 16.588], [10.003, 7.15, 18.754], [2.239, 5.7, 21.942], [10.346, 7.442, 23.959], [7.49, 2.2, 21.948], [9.672, 9.055, 16.019], [8.772, 4.27, 15.847], [2.939, 0.158, 15.842], [4.658, 7.81, 14.106], [9.969, 2.227, 14.873], [1.69, 5.45, 15.844], [3.593, 9.546, 18.125], [6.325, 7.638, 19.712], [1.479, 9.04, 12.433], [6.508, 4.568, 13.302], [5.074, 7.464, 17.522], [8.037, 9.546, 15.576], [7.399, 2.099, 15.091], [3.755, 3.947, 13.22], [8.538, 5.951, 16.386]]}, "run_times": ["melt and quench of 2 cells with the learned potential PET-MAD, 64 runs (159 atoms): 1,997 to 5,311 s each on 4 vCPUs (AMD EPYC, Intel Xeon).", "r²SCAN relaxation, 125 runs (159 atoms): 112 to 1,273 s each on 16 vCPUs (AMD EPYC, Intel Xeon).", "HSE06 single point, 4 runs (159 atoms): 459 to 720 s each on 16 vCPUs (AMD EPYC)."]}